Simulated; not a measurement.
{"formula": "PtGeS", "space_group": "Pca2_1", "property": "electronic permittivity and Born charges", "method": {"name": "HSE06 perturbation theory, with the ions held, on the structure from r²SCAN", "program": "dft", "known_error": "In our tests of HSE06 on 19 crystals without moments, the electronic permittivity was typically 2% from the measured one, and at worst 35% too low."}, "notes": ["Those differ slightly, which adds to the error of any difference between the runs, and can by itself fail a check.", "The indices and the reflectance, at normal incidence, hold well below the gap and above the vibrations, and the polarisability is by Clausius and Mossotti's relation. A single permittivity is a mean over directions, and the single index and the reflectance follow from the mean electronic permittivity. The principal indices are listed lowest first, and the birefringence is their spread.", "Tensors have x along a and y in the plane of a and b, and a Born tensor is that of the atom at its site's listed position, with a row for each direction of the field.", "The structure's stability wasn't tested in HSE06.", "The values leave out spin–orbit coupling."], "caution": "Some of these results are doubtful; see the notes after them.", "values": {"electronic_permittivity": 14.7, "refractive_index": 3.84, "principal_refractive_indices": [3.788, 3.841, 3.882], "birefringence": 0.094, "reflectance_below_the_gap": 0.344, "electronic_polarisability_Å3_per_formula_unit": 10.1, "electronic_permittivity_tensor": [[14.8, 0, 0], [0, 14.3, 0], [0, 0, 15.1]], "born_charges_e": [{"site": "Pt", "mean": -2.06, "tensor": [[-2.07, -0.3, 0.48], [-0.41, -2.05, 0.42], [0.44, 0.61, -2.06]]}, {"site": "Ge", "mean": 3.52, "tensor": [[3.55, 0.1, -0.34], [-0.3, 3.37, 0.27], [-0.09, 0.07, 3.65]]}, {"site": "S", "mean": -1.47, "tensor": [[-1.49, -0.59, 0.21], [-0.29, -1.32, -0.2], [0.43, -0.59, -1.6]]}]}, "structure": {"cell": {"a": 5.896, "b": 5.936, "c": 5.868}, "sites": [["Pt", "4a", 0.003, 0.2498, 0], ["Ge", "4a", 0.1132, 0.1317, 0.3864], ["S", "4a", 0.1136, 0.637, 0.1109]], "relaxed_in": "r²SCAN", "starting_structure": "a calculated one from the Materials Project"}, "ground_state": {"method": "r²SCAN", "program": "dft", "energy_above_hull_meV_per_atom": 0, "magnetic_order": "none"}, "notes_on_the_results": {"notes": ["The field's first k-mesh was too coarse, so HSE06's response is from a finer one.", "Where the gap without exact exchange is narrow or closed, as it is here, HSE06's electronic permittivity can be far off.", "The remaining notes are on the crystal's structure and ground state.", "At its size, the gap in r²SCAN is typically 20 to 40% too narrow, by our tests, and can be under half the real one."]}, "run_times": {"this_property": ["HSE06 single point (12 atoms, 3×3×3 k-mesh): 16 s on 16 vCPUs (AMD EPYC).", "HSE06 DFPT permittivity and Born charges with their ground state (12 atoms, 3×3×3 k-mesh): 11 min on 16 vCPUs (AMD EPYC).", "HSE06 DFPT permittivity and Born charges with their ground state (12 atoms, 5×5×5 k-mesh, 10×10×10 k-mesh for the field's response in a reduced basis, 2×2×2 k-mesh for the exact exchange in that response): 31 min on 32 vCPUs (AMD EPYC).", "r²SCAN DFPT permittivity and Born charges with their ground state (12 atoms, 3×3×3 k-mesh): 2.7 min on 4 vCPUs (AMD EPYC).", "r²SCAN DFPT permittivity and Born charges with their ground state (12 atoms, 96 k-points, further k-points of its own for the field's response): 48 s on 16 vCPUs (AMD EPYC).", "Together these used 20 vCPU-hours."]}}